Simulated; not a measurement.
{"what": "The least recoil energy that knocks ZrF₂ off a surface, as in sputtering and in the ion step of plasma atomic layer etching", "surface": "fluorinated monoclinic ZrO₂(001), with 7.5 bridging F per nm²", "kick": "It's given to the group ZrF₂, led by its Zr, with ligands that it shared with its neighbours, along the outward normal. All its atoms get the same velocity, whereas a real collision usually hits one. Of a recoil of the Zr alone, only 71% would be the motion of the group as a whole, so its threshold could be quite different.", "series": "Other records change the material, its ending, the modifier, its coverage, the kicked atoms or the angle.", "method": "Born–Oppenheimer molecular dynamics in plane-wave PAW DFT, with r²SCAN in VASP, a cutoff of 400 eV and no dipole correction. It has Γ alone, Gaussian smearing of 0.08 eV, whose free energy it follows, and the PAW files F, O and Zr_sv.", "search": "The kicked atoms are given one common velocity, and the rest start still, at 0 K. Velocity Verlet moves them on VASP's forces, with no thermostat and a time step that keeps each move under about 0.1 Å. As bonds stretch, the electrons are solved again from spin-polarised starts, and a lower state is taken. A trial near the threshold then goes back to about where that state became the lower. The energy that it still gains is added to the outward motion of the kicked atoms and their ligands. A trial ends once the leading atom has turned back, or has come clear, with whatever it carries, by 2.5 Å more than the covalent radii's sum and at least 4 Å, or by 0.8 Å less once it's over the whole slab and pulled by under 0.2 eV/Å. One that does neither in 1.6 ps or 700 steps, or that nears the slab's next image, counts as not leaving. One that is clear counts as leaving if it has energy to spare. That is its kinetic energy along the normal, less the binding that remains and the numerical drift of the total energy, of which a hot molecule, or one with atoms that weren't kicked, is charged only its rise's share. The binding comes from the slab and the fragment calculated apart, each neutral and as it stands. Kicks are tried until one that takes it off and one that doesn't lie within 6%. That assumes that a stronger kick never does less, which can fail where the atom runs into others or can take them with it. Where that seemed likely, a weaker kick was tried too.", "limits": "This is one site and one direction, and counts only the first flight. What leaves is taken to be neutral, and the electrons stay in their lowest state that was found. Their total spin is free to change, which a real flight may be too quick for, and would then cost more. There are no vibrations, which would spread the threshold, and no spin–orbit coupling, which would lower it for a heavy open-shell atom. It isn't the ion energy at which sputtering begins, since an ion passes on only part of its energy, and that has to be turned outwards.", "check_against_measurements": "Three thresholds in r²SCAN were checked against electron-beam damage. A threshold's largest part is the energy to free an atom, which was checked by 24 elements' cohesive energies, without zero-point or spin–orbit terms. In r²SCAN those are a mean of 0.36 eV (6%) off, and the differences between elements 0.51 eV (25%), of which 94% have the right sign. The three thresholds meet the marks that were set beforehand, and those differences miss theirs, of 20%. Neither check has a surface of this sort, so it's unchecked.", "slab": "Zr₃₂F₁₆O₅₆, over 107 Å². The slab was cut from the bulk crystal, with 4 trilayers, of which the lowest is held. Water was split on it, at places that were sought with the learned potential PET-MAD and ranked in r²SCAN+rVV10, and each OH was then replaced by F. Its back has the same ending, which is held too. Its lattice is r²SCAN+rVV10's, from our DFT code. Its free atoms were relaxed in r²SCAN in VASP, to a largest force of 0.04 eV/Å.", "threshold_in_r²SCAN": {"eV": 13.4, "between_eV": [13.38, 13.88], "found": "where the spare energy vanishes, by interpolation", "the_Zr_leaves_just_above_it_as": "ZrF₂O", "note": "After a kick of 13.38 eV, ZrF₂O comes clear, but too slowly along the normal to get away. It then still has 0.9 eV of sideways motion, and wasn't followed further, so it might bounce off, and a kick under this threshold remove it in the end."}, "the_kicked_atoms": {"about": "In r²SCAN, before the kick. Bonds are judged by distance, up to 1.25 times the covalent radii's sum, but none is counted between a compound's cations, and only one for an H on a non-metal. Bader's charges scatter by about 0.1 e between like atoms.", "kicked_mass_Da": 129.2, "depth_of_the_Zr_under_the_highest_atom_Å": 1.14, "bonds_to_the_rest_Å": {"Zr–O": [1.94, 2.05, 2.12, 2.18], "F–Zr": [2.14, 2.15]}, "bonds_within_the_group_Å": {"Zr–F": [2.11, 2.14]}, "in_the_way": "Going straight, a kicked Zr would pass 1.71 Å from O 96. They're 1.94 Å apart at rest, and their covalent radii sum to 2.41. That atom is carried off too.", "Bader_charges_e": {"the_kicked_Zr": 2.66, "the_whole_group": 1.14, "mean_of_the_atoms_that_hold_it": {"O": -1.29, "Zr": 2.69}}, "the_slab's_gap_on_these_k_points_eV": 4.43}, "frozen_removal_energy": {"about": "The energy to take the kicked atoms far away with every atom frozen, theirs and the slab's, as single points on the r²SCAN structure. The slab and the free atoms are each neutral, and each the lowest that a few starting spins led to. The other methods start from r²SCAN's electronic states, and only rVV10 has long-range dispersion. Nothing relaxes, so it's more than a desorption energy.", "eV": {"r²SCAN": 16.88, "r²SCAN+rVV10": 17.35, "PBEsol": 16.98, "RPBE": 14.48, "HSE06": 16.78}, "the_methods": "agree that it costs energy", "spread_eV": 2.87, "spread_%_of_r²SCAN's": 17.0, "moments_in_r²SCAN_μB": {"free ZrF₂": 2, "the slab that is left": 2.0}}, "trials_in_r²SCAN": [{"kick_eV": 13.38, "outcome": "ZrF₂O comes clear, but would fall back", "after_fs": 292, "steps_calculated": 103, "highest_rise_of_the_group's_centre_Å": 4.89, "binding_that_remains_eV": 0.18, "spare_eV": -0.04, "drift_of_the_total_energy_%_of_the_kick": 3.5}, {"kick_eV": 13.88, "outcome": "ZrF₂O leaves", "after_fs": 245, "steps_calculated": 88, "highest_rise_of_the_group's_centre_Å": 5.05, "kinetic_energy_along_the_normal_eV": 1.18, "binding_that_remains_eV": 0.21, "spare_eV": 0.75, "drift_of_the_total_energy_%_of_the_kick": 2.4}, {"kick_eV": 14.36, "outcome": "ZrF₂O leaves", "after_fs": 199, "steps_calculated": 74, "highest_rise_of_the_group's_centre_Å": 4.74, "kinetic_energy_along_the_normal_eV": 1.9, "binding_that_remains_eV": 0.29, "spare_eV": 1.39, "drift_of_the_total_energy_%_of_the_kick": 2.2}, {"kick_eV": 23.93, "outcome": "ZrF₂O leaves", "after_fs": 92, "steps_calculated": 53, "highest_rise_of_the_group's_centre_Å": 4.3, "kinetic_energy_along_the_normal_eV": 11.29, "binding_that_remains_eV": 0.28, "spare_eV": 10.84, "drift_of_the_total_energy_%_of_the_kick": 0.8}], "the_slowest_flight_that_left": {"about": "In r²SCAN, after the kick of 13.88 eV. The rise, the kinetic energy and the pull are along the normal, for the centre of mass of the kicked atoms with any ligands that hung on them, less any that have broken away. Their moment is that within the PAW spheres, which hold only part of it.", "columns": ["fs", "rise_Å", "kinetic_energy_eV", "the_cell's_potential_energy_eV", "pull_back_eV_per_Å", "moment_μB"], "rows": [[13.13, 0.58, 11.38, 2.15, 6.3, 0.0], [24.28, 1.01, 8.86, 3.86, 5.2, 0.0], [39.28, 1.51, 6.59, 5.85, 3.85, 0.0], [56.26, 2.01, 4.93, 7.71, 2.91, 0.0], [76.46, 2.51, 3.28, 9.04, 3.91, 0.0], [102.79, 3.01, 2.12, 8.74, -0.63, 0.0], [134.03, 3.54, 1.46, 8.57, 0.91, 0.0], [167.03, 4.03, 1.12, 9.12, 2.13, 0.0], [203.03, 4.5, 1.06, 9.48, 1.37, 0.0], [242.03, 5.02, 0.97, 9.31, 1.37, 0.0]], "hardest_pull_eV_per_Å": 6.3, "at_a_rise_of_Å": 0.58, "as_ZrF₂O_comes_clear": {"angle_from_the_normal_deg": 37, "kinetic_energy_of_its_sideways_motion_eV": 0.66, "kinetic_energy_of_its_rotation_and_vibration_eV": 0.56, "kinetic_energy_of_the_slab_eV": 2.4, "largest_move_of_an_atom_of_the_slab_Å": 0.69}}, "tests_of_the_method": {"The frozen removal energy in r²SCAN on a shifted 2×2 mesh": {"eV": 16.9, "difference_eV": 0.02, "difference_%": 0.1}}, "structure": {"about": "In Å, with atoms counted from 0.", "cell": [[10.255, 0.0, 0.0], [0.0, 10.464, 0.0], [0.0, 0.0, 24.5]], "symbols": ["F", "F", "F", "F", "O", "O", "O", "O", "F", "F", "F", "F", "Zr", "Zr", "Zr", "Zr", "Zr", "Zr", "Zr", "Zr", "O", "O", "O", "O", "O", "O", "O", "O", "O", "O", "O", "O", "O", "O", "O", "O", "Zr", "Zr", "Zr", "Zr", "Zr", "Zr", "Zr", "Zr", "O", "O", "O", "O", "O", "O", "O", "O", "O", "O", "O", "O", "O", "O", "O", "O", "Zr", "Zr", "Zr", "Zr", "Zr", "Zr", "Zr", "Zr", "O", "O", "O", "O", "O", "O", "O", "O", "O", "O", "O", "O", "O", "O", "O", "O", "Zr", "Zr", "Zr", "Zr", "Zr", "Zr", "Zr", "Zr", "F", "F", "F", "F", "O", "O", "O", "O", "F", "F", "F", "F"], "positions": [[4.083, 1.178, 2.0], [9.21, 6.41, 2.0], [9.21, 1.178, 2.001], [4.082, 6.41, 2.001], [9.414, 3.775, 2.249], [4.286, 3.775, 2.25], [4.286, 9.007, 2.25], [9.413, 9.007, 2.25], [1.43, 0.992, 2.605], [1.429, 6.222, 2.605], [6.557, 0.99, 2.606], [6.558, 6.223, 2.606], [3.063, 10.194, 3.159], [3.063, 4.962, 3.159], [8.192, 4.962, 3.159], [8.191, 10.194, 3.16], [0.014, 2.413, 3.381], [0.015, 7.645, 3.381], [5.142, 2.413, 3.381], [5.143, 7.645, 3.382], [1.687, 8.81, 3.772], [6.816, 3.578, 3.772], [1.687, 3.578, 3.772], [6.815, 8.811, 3.773], [3.662, 6.481, 4.479], [3.662, 1.249, 4.48], [8.79, 6.48, 4.48], [8.789, 1.249, 4.48], [9.201, 3.918, 4.792], [4.073, 3.918, 4.792], [4.073, 9.151, 4.793], [9.201, 9.15, 4.793], [0.892, 6.83, 5.277], [0.892, 1.598, 5.277], [6.02, 1.598, 5.277], [6.02, 6.831, 5.277], [2.493, 8.032, 5.703], [2.492, 2.8, 5.703], [7.62, 2.8, 5.703], [7.62, 8.032, 5.703], [4.767, 5.459, 6.133], [4.767, 0.227, 6.133], [9.894, 5.459, 6.133], [9.894, 0.227, 6.133], [1.287, 9.474, 6.499], [6.415, 4.242, 6.499], [1.287, 4.242, 6.499], [6.415, 9.474, 6.499], [3.198, 6.565, 7.087], [8.325, 6.566, 7.088], [3.198, 1.333, 7.087], [8.325, 1.333, 7.088], [3.654, 9.116, 7.393], [8.781, 9.116, 7.393], [3.654, 3.884, 7.393], [8.781, 3.884, 7.393], [5.562, 0.974, 7.988], [0.435, 6.206, 7.988], [0.435, 0.974, 7.988], [5.562, 6.206, 7.988], [2.089, 10.223, 8.351], [2.089, 4.991, 8.351], [7.216, 10.223, 8.351], [7.216, 4.991, 8.351], [4.355, 2.425, 8.781], [4.355, 7.657, 8.781], [9.483, 7.657, 8.781], [9.482, 2.425, 8.781], [5.972, 3.604, 9.192], [0.844, 8.836, 9.192], [5.972, 8.836, 9.192], [0.844, 3.604, 9.192], [2.771, 1.303, 9.704], [7.899, 1.303, 9.704], [7.898, 6.535, 9.705], [2.771, 6.535, 9.704], [3.204, 9.209, 10.0], [3.204, 3.976, 10.0], [8.331, 9.209, 10.0], [8.332, 3.976, 10.0], [5.14, 1.67, 10.741], [0.012, 6.902, 10.74], [0.012, 1.67, 10.74], [5.139, 6.902, 10.74], [6.832, 2.801, 11.103], [6.832, 8.033, 11.103], [1.705, 2.801, 11.103], [1.705, 8.033, 11.104], [3.773, 0.273, 11.347], [3.772, 5.505, 11.347], [8.9, 5.505, 11.347], [8.9, 0.273, 11.347], [5.438, 4.26, 11.848], [5.438, 9.493, 11.847], [0.31, 4.261, 11.847], [0.31, 9.493, 11.848], [2.532, 1.444, 12.265], [7.659, 1.444, 12.265], [7.659, 6.676, 12.265], [2.532, 6.676, 12.265], [7.904, 4.036, 12.487], [2.776, 9.268, 12.487], [2.776, 4.036, 12.487], [7.904, 9.269, 12.487]], "held_atoms": [0, 1, 2, 3, 4, 5, 6, 7, 8, 9, 10, 11, 12, 13, 14, 15, 16, 17, 18, 19, 20, 21, 22, 23, 24, 25, 26, 27], "kicked_atoms": [88, 101, 93], "direction_of_the_kick": [0, 0, 1], "moves_of_over_0.2_Å_by_the_end_of_the_trial_at_13.88_eV": {"O 46": [-0.09, -0.19, 0.22], "Zr 64": [0.22, -0.11, 0.27], "O 68": [0.21, 0.1, 0.18], "O 70": [0.04, 0.0, 0.24], "O 71": [-0.06, -0.04, 0.32], "O 73": [0.15, -0.16, 0.09], "O 78": [0.1, -0.13, 0.15], "O 79": [0.17, 0.03, 0.17], "O 80": [0.19, 0.13, 0.03], "O 81": [0.15, -0.12, -0.05], "O 82": [0.13, -0.31, 0.26], "O 83": [0.09, -0.18, 0.12], "Zr 84": [0.03, 0.11, 0.16], "Zr 85": [0.16, -0.22, -0.01], "Zr 88": [-0.97, 0.4, 5.07], "Zr 89": [0.04, -0.14, 0.14], "Zr 90": [0.39, -0.18, 0.19], "Zr 91": [0.0, -0.14, 0.2], "F 92": [0.11, 0.2, 0.34], "F 93": [-1.19, 2.96, 4.55], "F 94": [0.31, -0.02, 0.56], "F 95": [-0.07, -0.43, 0.24], "O 96": [-0.59, -0.62, 2.63], "O 97": [0.13, 0.06, 0.17], "O 98": [0.46, -0.01, 0.02], "F 100": [0.17, 0.08, 0.27], "F 101": [-0.76, 2.65, 5.46], "F 102": [0.29, -0.63, 0.0], "F 103": [-0.67, 0.06, -0.03]}}, "run_times": ["r²SCAN relaxation in VASP (104 atoms): 657 s on 32 vCPUs (Intel Xeon).", "single point in VASP (r²SCAN), 8 runs (100 to 104 atoms): 114 to 998 s each on 32 vCPUs (AMD EPYC, Intel Xeon).", "single points of a free atom or molecule in VASP, in several spin states (r²SCAN), 5 runs (3 to 4 atoms): 126 to 419 s each on 16 vCPUs (AMD EPYC, Intel Xeon).", "a leg of a r²SCAN trajectory in VASP, 9 runs (104 atoms): 720 to 5,004 s each on 32 vCPUs (AMD EPYC, Intel Xeon).", "single points in VASP (r²SCAN, r²SCAN+rVV10, PBEsol, RPBE), 2 runs (101 to 104 atoms): 199 to 629 s each on 32 vCPUs (AMD EPYC, Intel Xeon).", "single points of a free atom or molecule in VASP, in several spin states (r²SCAN, r²SCAN+rVV10, PBEsol, RPBE) (3 atoms): 637 s on 16 vCPUs (Intel Xeon).", "r²SCAN single point in VASP, with Bader's charges by critic2 (104 atoms): 147 s on 32 vCPUs (AMD EPYC).", "single points in VASP (r²SCAN, HSE06), 2 runs (101 to 104 atoms): 850 to 3,109 s each on 32 vCPUs (AMD EPYC).", "single points of a free atom or molecule in VASP, in several spin states (r²SCAN, HSE06) (3 atoms): 555 s on 16 vCPUs (Intel Xeon)."]}